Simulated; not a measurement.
{"formula": "LaCoP", "space_group": "I4_1md", "property": "plasma frequency and Fermi velocity", "method": {"name": "r²SCAN", "program": "The DFT code and BoltzTraP2 26.3.1", "known_error": "In our tests on 28 metals, its plasma frequencies missed the measured ones by 13% in the median and were mostly too high, most of all in the magnets Fe and FeSn, at 1.7 and 2.6 times the measured."}, "notes": ["BoltzTraP2 interpolated the bands from 525 irreducible k-points. The sums over the Fermi surface are at 300 K, without spin–orbit coupling. The plasma frequency is Drude's, unscreened. All electrons are taken to have one mean free path λ, which isn't calculated. Correlations that make electrons heavier are left out.", "These are the figures of the magnetic order that is given, and can change much with that order.", "The remaining notes are on the crystal's structure and ground state.", "r²SCAN puts the magnetic metals Cr, Fe and Co too low in energy beside many of their compounds, so one that has been made can seem unstable, most of all where that element is among its competing phases.", "r²SCAN can give a metal moments that are too large, or that the real one lacks, and can choose the wrong order."], "caution": "Some of these results are doubtful; see the notes after them.", "structure": {"cell": {"a": 4.084, "c": 14.12}, "sites": [["La", "4a", 0, 0, 0], ["Co", "4a", 0, 0, 0.4174], ["P", "4a", 0, 0, 0.5804]], "relaxed_in": "r²SCAN", "starting_structure": "a calculated one from the Alexandria database"}, "values": {"plasma_frequency_eV": 0.75, "rms_fermi_velocity_1e5_m_per_s": 1.43, "resistivity_times_mean_free_path_1e-16_ohm_m2": 156, "lowest_plasma_frequency_eV": 0.55, "highest_plasma_frequency_eV": 1.04, "resistivity_times_mean_free_path_along_best_axis_1e-16_ohm_m2": 94.4, "resistivity_times_mean_free_path_along_worst_axis_1e-16_ohm_m2": 233, "spin_polarisation_of_current_percent": -72}, "ground_state": {"method": "r²SCAN", "program": "dft", "energy_above_hull_meV_per_atom": 195, "magnetic_order": "ferromagnetic"}, "notes_on_the_results": {"notes": ["The plasma frequency is 0.55 eV in the ab plane and 1.04 along c, with a root mean square of 0.75.", "The resistivity times λ is 233 × 10⁻¹⁶ Ω m² in the ab plane and 94.4 along c, with a harmonic mean of 156.", "The mean plasma frequency is 0.28 eV for the majority spin and 0.70 eV for the minority spin, which add in squares. In these sums the two spins have 0.02 and 0.18 states per eV and atom, with root-mean-square velocities of 1.60 and 1.41 × 10⁵ m/s. With one relaxation time, the current's spin polarisation is 72%, in favour of the minority spin.", "In this method it has few carriers, whose number rests on a slight overlap of the bands, so these figures are only rough."]}, "run_times": {"this_property": ["r²SCAN single point with band energies, 5 runs (6 atoms, 800 k-points, spin-polarised): from 16 s (bands at 87 k-points) to 31 s (bands at 320 k-points) on 16 vCPUs (AMD EPYC), summing to 2.1 min.", "BoltzTraP2, band interpolation and Boltzmann transport, 3 runs (6 atoms, 8 bands): from 3 s (87 irreducible k-points) to 5 s (525 irreducible k-points) on 4 vCPUs (Intel Xeon), summing to 11 s.", "Together these used 35 vCPU-minutes."]}}